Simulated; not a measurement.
{"subject": "Diffusion of one Nb adatom on bare WC(0001), ending in W", "series": ["Adatoms on bare WC(0001), ending in W, in which the adatom changes", "Nb adatoms on bare faces of compounds and semiconductors, in which the substrate changes"], "substrate": "The cell has W₄₈C₃₆ and one adatom, in 10.07 × 10.07 Å at 120°, and is 24.0 Å high. The slab was cut from the bulk crystal, with 7 atomic layers, and W outermost on both sides. The lowest 3 are held at the bulk's places. Its lattice constants are r²SCAN+rVV10's. The clean slab was relaxed in each semilocal method, also from one random shake, which found nothing lower by over 0.02 eV.", "method": {"r²SCAN+rVV10": "Plane-wave PAW in the DFT code, with a cutoff of 450 eV (the middle of a smooth one), 3 × 3 k-points centred on Γ, Gaussian smearing of 0.15 eV extrapolated to zero, and a dipole correction. Spin is collinear, with a free moment. Each site and saddle is converged to 0.03 eV/Å on DFT's own forces, and each saddle's DFT curvature along its path is negative or nearly zero, unless a doubt says otherwise. Forces had an SCF tolerance of 1e-6 eV an atom, which is looser than the default. Each energy had the default, and the program's search for lower electronic states.", "rev-vdW-DF2": "Converged in the same way in the same cell, with a cutoff of 420 eV. Its points began at r²SCAN+rVV10's, and it had no search of its own for other sites or paths.", "RPBE": "Converged in the same way in the same cell, with a cutoff of 420 eV. Its points began at r²SCAN+rVV10's, and it had no search of its own for other sites or paths.", "search": "The learned potential PET-MAD-S v1.6.0 and then PET-OMAD-S v1.0.0, corrected to this case's 18 r²SCAN+rVV10 points, proposed the structures. From 6 unlike places it found 2 sites and traced 2 paths between sites. Exchange with the surface's atoms isn't covered. Every energy here is DFT's, but which sites a saddle joins, and the stability of each point in other directions, rest on that corrected potential.", "left_out": "The energies have no zero-point or thermal part, and no spin–orbit coupling. The cell is neutral, and the surface has no defects but those named."}, "known_errors": ["Against 87 measured barriers on flat faces, mostly of metals, r²SCAN+rVV10's median error is 26% (0.08 eV), more often too high than too low, which misses our mark of 20%. Between cases that share an adatom or a substrate and differ by over 0.1 eV, it has the right order in 169 of 186 pairs, with a mean error of 47% of the mean difference. The measurements have errors too, and those of different laboratories sometimes differ severalfold. Only 9 of them aren't on metals (Ge(001), Si(001), TiO2(110), graphene), and there the median error is 31% (0.09 eV), or 26% in PBEsol.", "Against 26 measured adsorption energies of metal atoms, nearly all on metals, r²SCAN+rVV10's median error is 26% (0.53 eV; always guessing the measured median gives 15%), and it binds too strongly in 21. That misses our mark of 10%.", "A harder search from other starts, begun on another potential, was made for 19 random cases of this sort (4 slower ones, on the less symmetric faces above all, had not ended, and may do worse). It changed 1 of 18 barriers by over 0.03 eV (+0.12 eV), and 3 more had a value in only one of the searches. Rearranged structures are only met by chance, and it met one over 0.1 eV below the usual search's lowest in 4 of those cases. In one its lowest site was 0.1 eV (3%) lower.", "Thicker or wider slabs of this sort weren't tried with an adatom."], "meanings": "An adsorption energy is from the clean slab and the free atom, and is negative where the atom binds. A barrier for hopping is the highest saddle on the lowest route that was found from the adatom's lowest site to a copy of it, less that site's energy. A structure counts as rearranged, and not as a site, if an atom of the slab has left its place, or if the adatom lies over 2 Å below where it would touch the slab from above (by covalent radii).", "energies_eV": {"barrier for hopping, in the easiest direction": {"r²SCAN+rVV10": 0.4, "rev-vdW-DF2": 0.387, "RPBE": 0.369}, "adsorption energy": {"r²SCAN+rVV10": -5.785, "rev-vdW-DF2": -6.244, "RPBE": -5.345}}, "agreement_between_methods": ["The barrier for hopping spans 0.031 eV among these 3 methods, or 8% of their mean size.", "The adsorption energy spans 0.899 eV among these 3 methods, or 16% of their mean size.", "They agree on the sign of each energy that more than one of them gives."], "rates_per_second": {"about": "At 25, 100, 250 and 400 °C, for crossing one copy of that saddle from the site that its barrier counts from, by transition-state theory with no tunnelling or recrossing. Every method takes r²SCAN+rVV10's prefactors, which treat the adatom alone, on a held slab, as a quantum harmonic oscillator. The prefactors haven't been checked against measurements, and an error of 0.1 eV in a barrier changes a rate 49-fold at 25 °C and 5.6-fold at 400 °C.", "hopping, in the easiest direction": {"prefactor": "3.1e12, 3.0e12, 3.0e12, 3.0e12 (from vibrations of 3.2, 3.2 and 7.3 THz at the site, and 3.8 and 6.6 THz across the saddle)", "r²SCAN+rVV10": "5.3e5, 1.2e7, 4.2e8, 3.1e9", "rev-vdW-DF2": "8.8e5, 1.8e7, 5.7e8, 3.8e9", "RPBE": "1.8e6, 3.2e7, 8.4e8, 5.2e9", "fastest_over_slowest": "3.3, 2.6, 2, 1.7"}}, "routes_in_r²SCAN+rVV10": {"barrier for hopping, in the easiest direction": "Routes of this height span the whole plane. On the corrected potential one of them has 2 moves, of 1.7 and 1.7 Å, and advances by (2.5, -1.4) Å."}, "sites_and_saddles_in_r²SCAN+rVV10": {"lowest site": {"nearest_neighbours_A": "3 W at 2.61", "height_over_the_clean_slab's_outermost_atom_A": 1.99, "most_displaced_atom_of_the_slab": "W, by 0.03 Å", "adatom's_Bader_charge_e": 0.43, "adatom's_Hirshfeld_moment_muB": 0.0, "change_in_the_work_function_eV": -1.08, "atoms_around_the_adatom_A": "Nb 0.00 0.00 0.00; W 0.85 1.48 -1.97; W -1.71 0.00 -1.97; W 0.85 -1.48 -1.97; C 0.00 0.00 -3.33; W -1.67 -2.89 -1.98; W -1.67 2.89 -1.98; W 3.34 0.00 -1.98"}, "saddle of the hop": {"energy_over_the_lowest_site_eV": 0.4, "nearest_neighbours_A": "2 W at 2.53", "height_over_the_clean_slab's_outermost_atom_A": 2.03, "most_displaced_atom_of_the_slab": "C, by 0.05 Å", "adatom's_Bader_charge_e": 0.33, "adatom's_Hirshfeld_moment_muB": 0.84, "cell's_moment_muB": 0.94, "change_in_the_work_function_eV": -1.29, "adatom's_rough_share_of_the_motion_along_the_path": 0.96, "atoms_around_the_adatom_A": "Nb 0.00 0.00 0.00; W -1.27 -0.80 -2.03; W 1.33 0.70 -2.03; W -1.22 2.12 -1.99; W 1.28 -2.22 -1.99; C 0.45 -0.78 -3.38; C -2.07 0.70 -3.38; C 0.44 2.15 -3.38"}, "other site 1": {"energy_over_the_lowest_site_eV": 0.086, "nearest_neighbours_A": "3 W at 2.61", "height_over_the_clean_slab's_outermost_atom_A": 1.98, "most_displaced_atom_of_the_slab": "C, by 0.05 Å", "adatom's_Bader_charge_e": 0.33, "adatom's_Hirshfeld_moment_muB": 0.0, "change_in_the_work_function_eV": -1.14, "atoms_around_the_adatom_A": "Nb 0.00 0.00 0.00; W 1.71 0.00 -1.98; W -0.86 1.48 -1.98; W -0.86 -1.48 -1.98; C 0.84 -1.45 -3.33; C -1.68 0.00 -3.33; C 0.84 1.45 -3.33; W 1.68 -2.92 -1.97; W -3.37 0.00 -1.97; W 1.69 2.92 -1.97"}}, "clean_surface": {"work_function_eV": {"r²SCAN+rVV10": 5.18, "rev-vdW-DF2": 5.11, "RPBE": 4.81}, "top_layer's_d_band_centre_from_the_Fermi_level_eV": {"r²SCAN+rVV10": {"W": 0.45}}}, "free_atom": {"moment_muB": {"r²SCAN+rVV10": 5.0, "rev-vdW-DF2": 5.0, "RPBE": 5.0}, "has_fractional_occupations_in": ["rev-vdW-DF2"]}, "run_times": ["r²SCAN+rVV10 relaxation of a clean slab (84 atoms): 477 s on 16 vCPUs (Intel Xeon).", "search for sites and paths on the learned potential PET-MAD-S v1.6.0 (85 atoms): 75 s on 8 vCPUs (AMD EPYC).", "r²SCAN+rVV10 single points that steer the search in the DFT code, 3 runs (85 atoms): 13 to 19 s each on one H100.", "search for sites and paths on the learned potential PET-OMAD-S v1.0.0, corrected to the DFT points so far, 3 runs (85 atoms): 102 to 187 s each on 8 vCPUs (AMD EPYC).", "r²SCAN+rVV10 points that settle a minimum, and its search for lower states, in the DFT code, 2 runs (85 atoms): 54 to 60 s each on one H100.", "r²SCAN+rVV10 points that settle a saddle, and its search for lower states, in the DFT code (85 atoms): 82 s on one H100.", "r²SCAN+rVV10 single point of a clean slab, with the search for lower states, in the DFT code (84 atoms): 567 s on 16 vCPUs (AMD EPYC).", "r²SCAN+rVV10 states of a free atom in the DFT code (1 atoms): 89 s on 8 vCPUs (AMD EPYC).", "r²SCAN+rVV10 single points for the adatom's vibrations in the DFT code, 2 runs (85 atoms): 20 to 41 s each on one H100.", "rev-vdW-DF2 relaxation of a clean slab, 2 runs (84 atoms): 36 to 369 s each on 16 vCPUs (AMD EPYC).", "rev-vdW-DF2 single point of a clean slab, with the search for lower states, in the DFT code (84 atoms): 295 s on 16 vCPUs (AMD EPYC).", "rev-vdW-DF2 states of a free atom in the DFT code (1 atoms): 267 s on 8 vCPUs (AMD EPYC).", "rev-vdW-DF2 points that settle a minimum, and its search for lower states, in the DFT code, 2 runs (85 atoms): 28 to 31 s each on one H100.", "rev-vdW-DF2 points that settle a saddle, and its search for lower states, in the DFT code (85 atoms): 43 s on one H100.", "RPBE relaxation of a clean slab, 2 runs (84 atoms): 22 to 275 s each on 16 vCPUs (AMD EPYC).", "RPBE single point of a clean slab, with the search for lower states, in the DFT code (84 atoms): 259 s on 16 vCPUs (AMD EPYC).", "RPBE states of a free atom in the DFT code (1 atoms): 17 s on 8 vCPUs (AMD EPYC).", "RPBE points that settle a minimum, and its search for lower states, in the DFT code, 2 runs (85 atoms): 28 to 29 s each on one H100.", "RPBE points that settle a saddle, and its search for lower states, in the DFT code (85 atoms): 51 s on one H100."]}